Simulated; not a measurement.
{"material": "amorphous Fe₆₆Co₂₀Y₁₄", "nominal_atomic_percent": {"Co": 20.0, "Fe": 66.0, "Y": 14.0}, "how_its_cells_were_made": "The learned potential PET-OMat-S 1.0 cooled 4 melts of about 100 atoms (starting temperature 1600 to 1800 K) at 12 to 14 K/ps, with its pressure corrected to DFT's, to 45% of their starting temperature, and then to 300 K in a few ps. VASP, in r²SCAN at one k-point, with collinear spin from a ferromagnetic start, then relaxed each glass's atoms and volume at 0 K. So fast a quench leaves more disorder than a real glass has, and the composition may really crystallise or unmix.", "cell": "Number 2 of 4. One cell's values scatter about the glass's.", "atoms_in_the_cell": {"Co": 20, "Fe": 66, "Y": 14}, "structure": {"method": "A learned potential's quench, relaxed in r²SCAN by VASP.", "cubic_cell_side_angstrom": 11.299, "positions_angstrom": {"Co": [[4.39, 6.05, 9.63], [0.14, 8.09, 2.94], [8.51, 5.6, 4.83], [7.16, 10.74, 3.29], [0.94, 9.37, 7.5], [7.17, 2.29, 7.04], [6.99, 4.96, 8.79], [10.64, 10.48, 6.19], [0.79, 10.07, 1.66], [4.64, 9.0, 6.78], [2.31, 9.13, 3.4], [6.33, 9.77, 5.19], [0.19, 6.22, 0.69], [3.98, 4.03, 3.54], [4.38, 1.67, 6.9], [6.26, 0.91, 5.12], [0.39, 1.15, 2.13], [4.68, 10.8, 10.7], [7.08, 8.84, 7.27], [8.34, 0.79, 0.13]], "Fe": [[7.16, 2.78, 0.77], [6.69, 4.9, 6.36], [4.24, 5.59, 5.55], [8.95, 0.24, 4.79], [6.66, 7.07, 9.83], [8.43, 4.02, 2.67], [10.45, 11.12, 0.19], [2.38, 0.15, 3.03], [6.26, 8.54, 2.79], [10.35, 4.02, 5.11], [10.22, 6.32, 6.4], [5.03, 4.08, 7.81], [4.85, 6.34, 3.22], [3.04, 7.96, 8.52], [5.59, 6.65, 0.79], [8.33, 10.94, 7.0], [9.78, 11.03, 2.44], [9.9, 8.61, 7.43], [5.84, 9.04, 0.33], [6.35, 4.7, 4.07], [1.37, 5.77, 5.85], [8.02, 1.44, 2.72], [5.27, 9.01, 9.08], [1.66, 4.17, 4.27], [7.59, 5.25, 0.31], [10.15, 2.05, 3.76], [1.71, 6.18, 9.98], [8.84, 4.31, 7.11], [2.81, 7.64, 6.17], [4.12, 11.02, 5.44], [0.12, 10.39, 3.99], [5.59, 4.26, 10.61], [9.54, 1.95, 6.47], [3.03, 3.56, 6.26], [11.03, 6.06, 3.97], [7.99, 6.78, 7.23], [5.74, 4.43, 1.79], [10.16, 8.63, 1.04], [4.33, 8.49, 4.44], [5.9, 11.05, 7.25], [0.41, 8.09, 5.38], [3.18, 10.09, 0.97], [11.14, 4.0, 2.55], [5.34, 6.79, 7.54], [2.93, 5.6, 7.78], [9.75, 2.18, 1.26], [7.27, 6.36, 2.74], [2.02, 9.91, 5.57], [2.31, 6.7, 3.73], [0.81, 7.08, 7.81], [9.57, 6.37, 2.07], [5.98, 2.35, 3.15], [7.92, 7.6, 0.71], [1.59, 0.45, 0.17], [7.94, 2.94, 4.9], [4.0, 8.11, 2.0], [6.37, 7.18, 5.18], [9.77, 4.51, 0.58], [1.99, 2.67, 2.59], [3.65, 7.99, 10.85], [8.03, 9.89, 1.34], [6.3, 0.21, 1.07], [5.34, 3.14, 5.46], [4.79, 10.78, 3.08], [1.74, 7.87, 1.24], [3.77, 1.77, 4.19]], "Y": [[9.7, 6.4, 9.68], [3.06, 3.04, 9.28], [3.07, 10.96, 8.4], [0.64, 3.19, 11.2], [10.93, 0.51, 8.68], [0.81, 9.01, 10.19], [0.32, 4.06, 7.75], [1.15, 1.43, 5.5], [3.01, 5.27, 1.12], [8.94, 8.52, 4.39], [8.81, 2.95, 9.64], [8.13, 9.75, 9.77], [4.09, 1.87, 1.06], [6.07, 1.46, 9.49]]}}, "density": {"method": "The volume that VASP's r²SCAN gave after the learned potential's quench.", "known_error": "Against 31 measured amorphous metals it was 3% high on average, and its root-mean-square error in a change was 9%.", "g_per_cm3": 7.03}}